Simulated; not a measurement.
{"material": "amorphous B₀.₈Y₀.₂O₁.₅ on GaN", "family": "amorphous insulators on GaN and silicon carbide", "design": {"channel": "GaN", "host": "B", "guest": "Y", "share": 0.2, "nitrogen": 0}, "what": "one cell of amorphous B₀.₈Y₀.₂O₁.₅", "formula": "Y10B40O75", "method": "Quenched from the melt with the learned potential PET-MAD, which also gave the vibrations, and relaxed with its cell in r²SCAN (our DFT code). The gap with vibrations is from one snapshot, so its difference from the gap at rest is noisy. A gap is at Γ. It passes over one filled level for every 20 anions, and up to as many empty ones that are spread over fewer than ten atoms. The optical permittivity is from r²SCAN in VASP.", "check_against_measurements": {"summary": "Barriers for holes were compared with 18 photoemission values from three groups, mostly of simple oxides on GaN. A change of insulator within one group's values was 0.63 eV off, against 1.03 eV for predicting no change, but among the metal oxides alone it was hardly better than predicting no change. Barriers for electrons failed the same check (1.6 eV off, no better than no change), and oxynitrides, the interface's own dipole and the other properties are unchecked.", "properties": {"barrier for holes": {"bar": "missed, with an error in a change of 0.63 eV, where 0.5 was allowed and predicting no change gives 1.03", "least_change_taken_as_resolved": "0.65 eV"}}, "failed": {"barrier for electrons": "an error in a change of 1.63 eV, against a bar of 0.50 and 1.60 for predicting no change"}}, "known_limit": "Against 12 measured cases on GaN and SiC, ten of this method's conduction edges were within about 0.8 eV, as often high as low. MgO's was about 3 eV too low, and that of an oxide of Al and Ti 1.5 eV too high. So a change in the barrier for electrons between insulators was no better than predicting none.", "caveats": ["By our own rule, a cell is partly crystallised if its cations' strongest Bragg peak is over half a perfect crystal's. Glassy ones have 0.15 to 0.4 of it, and some lie between.", "The hybrid's gaps of these glasses can miss those of real films by about 2 eV either way. Silica's is 9.9 eV against a measured 8.9 (Afanas'ev and Stesmans, 2000), and MgO's barriers on GaN are 2.3 eV for holes and 0.1 for electrons, against a measured 1.2 and 2.8 (Supardan and colleagues, 2019)."], "quench_ps": 14.7, "partly_crystallised": false, "density_g_cm3": 2.721, "optical_permittivity_zz": 2.528, "gap_ev": {"r2scan": 5.567, "hse06": 6.675, "dielectric_dependent_pbe0": 8.845, "dielectric_dependent_pbe0_with_vibrations": 8.449}, "cations": {"B": {"anions_around": 3.1, "median_bond_angstrom": 1.378}, "Y": {"anions_around": 6.9, "median_bond_angstrom": 2.314}}, "largest_force_left_ev_angstrom": 0.112, "structure_from_learned_potential": {"lattice_angstrom": [[11.71, 0.0, 0.0], [0.0, 11.71, 0.0], [0.0, 0.0, 11.71]], "sites_fractional": [["O", 0.524, 0.3784, 0.5203], ["O", 0.9825, 0.0447, 0.0506], ["O", 0.457, 0.2021, 0.6167], ["O", 0.4673, 0.7717, 0.698], ["B", 0.3998, 0.9265, 0.9418], ["Y", 0.5886, 0.1116, 0.7313], ["B", 0.6879, 0.9063, 0.6355], ["B", 0.9067, 0.9627, 0.0104], ["O", 0.6882, 0.7987, 0.014], ["O", 0.4544, 0.5483, 0.4463], ["B", 0.7435, 0.2692, 0.9011], ["Y", 0.7327, 0.4066, 0.5153], ["Y", 0.3081, 0.0681, 0.6012], ["O", 0.646, 0.2317, 0.5508], ["O", 0.8476, 0.8477, 0.3484], ["O", 0.2338, 0.2102, 0.502], ["O", 0.6604, 0.8027, 0.5663], ["B", 0.9849, 0.6329, 0.953], ["B", 0.223, 0.3249, 0.2586], ["B", 0.9456, 0.4898, 0.0946], ["O", 0.7957, 0.4721, 0.6716], ["B", 0.2078, 0.5287, 0.2762], ["B", 0.9986, 0.2892, 0.1015], ["B", 0.0904, 0.5142, 0.831], ["O", 0.2829, 0.9132, 0.9203], ["B", 0.9772, 0.2713, 0.4788], ["B", 0.7518, 0.8432, 0.0984], ["B", 0.0464, 0.1184, 0.9858], ["O", 0.7371, 0.2058, 0.0061], ["O", 0.5629, 0.6981, 0.367], ["O", 0.1696, 0.4862, 0.7585], ["O", 0.8494, 0.9067, 0.0996], ["O", 0.074, 0.6379, 0.5009], ["B", 0.3517, 0.8399, 0.2265], ["O", 0.1993, 0.2209, 0.3026], ["Y", 0.184, 0.3514, 0.6373], ["O", 0.2017, 0.1754, 0.7333], ["O", 0.4687, 0.6281, 0.003], ["B", 0.613, 0.4337, 0.9093], ["Y", 0.7528, 0.1084, 0.4399], ["O", 0.5348, 0.5015, 0.8509], ["O", 0.8343, 0.3506, 0.9093], ["O", 0.1974, 0.4223, 0.3227], ["B", 0.7461, 0.8797, 0.3021], ["B", 0.7265, 0.507, 0.0949], ["B", 0.763, 0.5764, 0.282], ["B", 0.4994, 0.8831, 0.7524], ["O", 0.8841, 0.0813, 0.2935], ["B", 0.1613, 0.2059, 0.4145], ["O", 0.178, 0.6281, 0.327], ["O", 0.0952, 0.6171, 0.8991], ["O", 0.261, 0.8855, 0.2903], ["O", 0.4619, 0.8619, 0.2578], ["O", 0.8786, 0.6922, 0.4797], ["O", 0.9275, 0.2431, 0.1786], ["O", 0.8097, 0.9116, 0.6738], ["O", 0.3387, 0.7651, 0.1378], ["O", 0.0211, 0.7557, 0.3449], ["B", 0.6815, 0.1686, 0.0984], ["O", 0.5788, 0.1131, 0.1015], ["B", 0.8314, 0.5785, 0.6756], ["B", 0.2504, 0.8922, 0.8085], ["B", 0.2694, 0.436, 0.0955], ["O", 0.0444, 0.1826, 0.4261], ["O", 0.2885, 0.4618, 0.9882], ["O", 0.3815, 0.6348, 0.8267], ["O", 0.7425, 0.4972, 0.36], ["B", 0.6788, 0.692, 0.5974], ["O", 0.7359, 0.1756, 0.2058], ["O", 0.886, 0.9416, 0.9021], ["O", 0.8987, 0.6815, 0.9005], ["O", 0.0555, 0.23, 0.0182], ["O", 0.7692, 0.1846, 0.802], ["O", 0.9147, 0.0894, 0.6943], ["B", 0.8755, 0.9998, 0.6311], ["O", 0.2729, 0.7896, 0.7586], ["O", 0.6531, 0.0038, 0.572], ["O", 0.5373, 0.1077, 0.9012], ["B", 0.965, 0.6498, 0.5449], ["B", 0.8954, 0.7306, 0.3622], ["O", 0.6269, 0.8993, 0.746], ["O", 0.2676, 0.3329, 0.151], ["B", 0.164, 0.0878, 0.7955], ["O", 0.6863, 0.5792, 0.181], ["O", 0.1018, 0.0801, 0.8917], ["O", 0.6385, 0.3296, 0.8673], ["O", 0.848, 0.6552, 0.2802], ["Y", 0.7805, 0.8065, 0.8445], ["B", 0.5484, 0.6161, 0.4462], ["B", 0.0926, 0.6733, 0.3913], ["O", 0.8596, 0.2658, 0.4671], ["B", 0.5335, 0.2677, 0.5616], ["B", 0.8538, 0.1646, 0.2201], ["B", 0.4279, 0.4536, 0.514], ["B", 0.4706, 0.5865, 0.8953], ["O", 0.3716, 0.9606, 0.4514], ["O", 0.9838, 0.5965, 0.0662], ["O", 0.6782, 0.959, 0.3491], ["Y", 0.5432, 0.7241, 0.151], ["B", 0.3774, 0.7315, 0.7595], ["O", 0.0243, 0.4041, 0.1074], ["O", 0.8333, 0.4644, 0.1106], ["B", 0.5184, 0.0742, 0.0078], ["O", 0.1748, 0.9744, 0.4518], ["O", 0.3301, 0.4334, 0.5614], ["O", 0.9562, 0.2673, 0.7724], ["O", 0.9427, 0.612, 0.6529], ["O", 0.8956, 0.0048, 0.5169], ["B", 0.9274, 0.3579, 0.8438], ["Y", 0.2703, 0.6461, 0.0004], ["O", 0.6264, 0.6038, 0.5401], ["O", 0.2495, 0.5361, 0.166], ["O", 0.4449, 0.9805, 0.7019], ["B", 0.8784, 0.1797, 0.7586], ["O", 0.4755, 0.8686, 0.8758], ["O", 0.9928, 0.4529, 0.8577], ["B", 0.2704, 0.9395, 0.3955], ["Y", 0.0055, 0.9677, 0.373], ["Y", 0.5347, 0.8767, 0.4336], ["O", 0.7502, 0.6704, 0.6896], ["O", 0.4338, 0.9926, 0.0312], ["O", 0.7038, 0.8246, 0.2061], ["O", 0.6555, 0.4786, 0.0096], ["O", 0.0311, 0.3539, 0.535], ["O", 0.1961, 0.9773, 0.7477]]}, "structure_after_r2scan": {"lattice_angstrom": [[11.75, -0.177, -0.141], [-0.177, 11.5, -0.142], [-0.141, -0.142, 11.393]], "sites_fractional": [["O", 0.5102, 0.3916, 0.5369], ["O", 0.03, 0.0216, 0.0979], ["O", 0.4499, 0.2041, 0.6175], ["O", 0.4894, 0.7666, 0.6766], ["B", 0.3909, 0.9062, 0.9275], ["Y", 0.594, 0.1257, 0.7339], ["B", 0.7104, 0.9197, 0.6406], ["B", 0.9327, 0.965, 0.0474], ["O", 0.7166, 0.7965, 0.0165], ["O", 0.438, 0.5712, 0.5004], ["B", 0.7528, 0.2607, 0.8732], ["Y", 0.7224, 0.4205, 0.5359], ["Y", 0.3107, 0.0688, 0.6106], ["O", 0.6329, 0.2427, 0.5472], ["O", 0.8168, 0.8509, 0.3653], ["O", 0.2022, 0.1998, 0.5336], ["O", 0.6759, 0.8168, 0.5652], ["B", 0.9846, 0.6423, 0.9747], ["B", 0.2325, 0.3276, 0.2744], ["B", 0.9152, 0.4715, 0.0944], ["O", 0.8118, 0.49, 0.6877], ["B", 0.1817, 0.5259, 0.2536], ["B", 0.9952, 0.2759, 0.0911], ["B", 0.0985, 0.5131, 0.8738], ["O", 0.2873, 0.8374, 0.9112], ["B", 0.976, 0.2989, 0.4947], ["B", 0.7655, 0.8475, 0.1113], ["B", 0.0859, 0.0982, 0.0214], ["O", 0.7049, 0.1806, 0.9558], ["O", 0.5478, 0.6975, 0.3838], ["O", 0.1955, 0.4781, 0.8324], ["O", 0.8746, 0.8975, 0.1307], ["O", 0.0667, 0.6528, 0.4776], ["B", 0.3585, 0.8261, 0.2203], ["O", 0.217, 0.2262, 0.3294], ["Y", 0.1798, 0.3411, 0.6809], ["O", 0.2169, 0.1605, 0.767], ["O", 0.5045, 0.6433, 0.9736], ["B", 0.6215, 0.4229, 0.8803], ["Y", 0.7548, 0.1256, 0.4497], ["O", 0.5595, 0.5033, 0.8205], ["O", 0.8403, 0.3432, 0.9095], ["O", 0.1789, 0.4265, 0.3163], ["B", 0.7203, 0.8948, 0.3168], ["B", 0.7033, 0.4759, 0.0961], ["B", 0.7297, 0.5633, 0.2834], ["B", 0.5178, 0.8836, 0.7354], ["O", 0.8498, 0.1003, 0.2826], ["B", 0.1505, 0.2172, 0.429], ["O", 0.1288, 0.6255, 0.2807], ["O", 0.0997, 0.6128, 0.9493], ["O", 0.2596, 0.8651, 0.2681], ["O", 0.4634, 0.8608, 0.2628], ["O", 0.867, 0.683, 0.4768], ["O", 0.9026, 0.2174, 0.1255], ["O", 0.8349, 0.9206, 0.6734], ["O", 0.36, 0.7435, 0.1296], ["O", 0.9824, 0.7547, 0.3208], ["B", 0.6516, 0.1708, 0.0604], ["O", 0.5421, 0.1306, 0.0688], ["B", 0.8497, 0.5981, 0.6841], ["B", 0.2582, 0.8531, 0.7934], ["B", 0.3086, 0.4297, 0.113], ["O", 0.0344, 0.2278, 0.414], ["O", 0.3665, 0.4524, 0.0192], ["O", 0.4016, 0.6264, 0.7985], ["O", 0.7223, 0.4841, 0.3641], ["B", 0.6949, 0.7071, 0.6017], ["O", 0.7084, 0.1853, 0.1679], ["O", 0.8943, 0.979, 0.9397], ["O", 0.936, 0.7215, 0.9115], ["O", 0.082, 0.2163, 0.0389], ["O", 0.7941, 0.1834, 0.7746], ["O", 0.9562, 0.0895, 0.6927], ["B", 0.9001, 0.0066, 0.6202], ["O", 0.2895, 0.7732, 0.7113], ["O", 0.6833, 0.0258, 0.5914], ["O", 0.4711, 0.126, 0.869], ["B", 0.9658, 0.6584, 0.5364], ["B", 0.8624, 0.7314, 0.3604], ["O", 0.6454, 0.9059, 0.7522], ["O", 0.3018, 0.332, 0.1796], ["B", 0.189, 0.0657, 0.8248], ["O", 0.6543, 0.5498, 0.1778], ["O", 0.1414, 0.0486, 0.9309], ["O", 0.6546, 0.3253, 0.8198], ["O", 0.7956, 0.6618, 0.2776], ["Y", 0.8078, 0.8317, 0.8518], ["B", 0.5394, 0.6248, 0.4734], ["B", 0.0618, 0.677, 0.3604], ["O", 0.8574, 0.2906, 0.4895], ["B", 0.5225, 0.2768, 0.5645], ["B", 0.8218, 0.1691, 0.1921], ["B", 0.4148, 0.4644, 0.5512], ["B", 0.4985, 0.5917, 0.8675], ["O", 0.3383, 0.9538, 0.4502], ["O", 0.9311, 0.5839, 0.0628], ["O", 0.6538, 0.9706, 0.3699], ["Y", 0.5514, 0.7223, 0.1499], ["B", 0.3946, 0.7192, 0.7261], ["O", 0.0048, 0.3956, 0.0981], ["O", 0.8088, 0.437, 0.1274], ["B", 0.4714, 0.0886, 0.978], ["O", 0.1458, 0.9755, 0.3942], ["O", 0.3203, 0.4318, 0.6002], ["O", 0.9828, 0.2685, 0.7885], ["O", 0.9591, 0.6327, 0.6522], ["O", 0.9061, 0.0193, 0.5035], ["B", 0.936, 0.3606, 0.8487], ["Y", 0.2966, 0.6233, 0.9819], ["O", 0.6344, 0.6118, 0.5533], ["O", 0.2418, 0.5262, 0.1517], ["O", 0.4716, 0.9711, 0.6613], ["B", 0.9088, 0.1772, 0.7536], ["O", 0.4754, 0.8807, 0.8545], ["O", 0.991, 0.4656, 0.8558], ["B", 0.2485, 0.9329, 0.3702], ["Y", 0.9783, 0.9662, 0.3235], ["Y", 0.511, 0.8796, 0.456], ["O", 0.7699, 0.6908, 0.6965], ["O", 0.3984, 0.9937, 0.0081], ["O", 0.6902, 0.8591, 0.2028], ["O", 0.6465, 0.4411, 0.9972], ["O", 0.0355, 0.3686, 0.5705], ["O", 0.2158, 0.9582, 0.7592]]}, "run_times": ["r²SCAN and HSE06 on the channel's crystal in our DFT code (4 atoms): 11 s on 16 vCPUs (Intel Xeon).", "melt, quench and vibrations of the glass with PET-MAD, 6 runs (125 atoms): 1,165 to 4,901 s each on 4 vCPUs (AMD EPYC, Intel Xeon).", "r²SCAN relaxation of the glass in our DFT code, 6 runs (125 atoms): 415 to 744 s each on 16 vCPUs (AMD EPYC, Intel Xeon).", "levels of the glass in our DFT code, once with HSE06 and twice with dielectric-dependent PBE0, 6 runs (125 atoms): 225 to 675 s each on 16 vCPUs (AMD EPYC, Intel Xeon).", "melt and quench of the insulator on the channel with PET-MAD, 10 runs (302 atoms): 1,506 to 2,390 s each on 16 vCPUs (AMD EPYC).", "r²SCAN relaxation of the stack in our DFT code, 10 runs (392 atoms): 441 to 1,393 s each on 16 vCPUs (AMD EPYC, Intel Xeon)."]}